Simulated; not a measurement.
{"formula": "YInO3", "space_group": "Pnma", "property": "band gap under pressure", "method": {"name": "r²SCAN, from cells of slightly less and more volume with the shape and atoms relaxed, at 0 K", "program": "dft", "known_error": "In our tests of r²SCAN on nine mostly stiff crystals without moments, the gap's dE/d ln V was on average 1.0 eV from the measured one and its dE/dP 7 meV per GPa, though a soft crystal's error per GPa can be many times that."}, "notes": ["The remaining notes are on the crystal's structure and ground state.", "The gap in r²SCAN is typically 20 to 30% too narrow, by our tests."], "caution": "The crystal's structure or ground state is in some doubt; see the notes after the results.", "values": {"gap_slope_with_pressure_meV_per_GPa": 42.2, "gap_slope_with_log_volume_eV": -6.69, "least_direct_gap_slope_with_log_volume_eV": -6.69, "hydrostatic_bulk_modulus_GPa": 159}, "structure": {"cell": {"a": 5.809, "b": 8.117, "c": 5.483}, "sites": [["Y", "4c", 0.065, 0.25, 0.4771], ["In", "4a", 0, 0, 0], ["O", "4c", 0.4309, 0.25, 0.6429], ["O", "8d", 0.1913, 0.5744, 0.6872]], "relaxed_in": "r²SCAN", "starting_structure": "a calculated one from the Materials Cloud three-dimensional crystals database, as copied in the data set Massive Atomic Diversity"}, "ground_state": {"method": "r²SCAN", "program": "dft", "energy_above_hull_meV_per_atom": 44, "band_gap_eV": 3.43, "magnetic_order": "none"}, "notes_on_the_results": {"notes": ["With 2% less and more volume (steps of 0.02 in ln V), and the shape and atoms relaxed, the pressure changes by +3.33 and −3.01 GPa, which is a bulk modulus of 159 GPa. Each 1% of volume changes a by 0.13%, b by 0.62% and c by 0.25%.", "The r²SCAN gap changes by +134 meV when squeezed and by −134 meV when stretched, so dE/d ln V is −6.69 eV and dE/dP is 42.2 meV per GPa.", "The gap stays direct, so the least direct gap has nearly the same slope.", "The remaining notes are on the crystal's structure and ground state.", "Another structure of this formula, a measured one (COD 4031663) in space group P6_3cm, lies 40 meV per atom below the crystal."]}, "run_times": {"this_property": ["r²SCAN relaxation in a fixed cell, 6 runs (20 atoms, 150 k-points): from 12 s to 38 s (both of those: 3 steps) on 16 vCPUs, summing to 2.1 min.", "r²SCAN single point with band energies, 3 runs (20 atoms, 36 k-points): from 4 s to 10 s (both of those: bands at 47 k-points) on 16 vCPUs, summing to 24 s.", "Together these used 41 vCPU-minutes."]}}